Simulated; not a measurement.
{"formula": "Rb2K2CdAs2", "space_group": "R-3m", "property": "refractive index and optical absorption", "method": {"name": "r²SCAN+rVV10 by independent particles, moved to HSE06's gap, without excitons, local fields, phonons or spin–orbit coupling", "program": "dft", "known_error": "In our tests on 54 crystals with direct gaps over 1.2 eV, it missed the refractive index measured below the gap by 3% on average, while Abbe numbers were about a quarter too high, and absorption near the edge was often only half the measured."}, "notes": ["The onsets share the error of HSE06's gap. In our tests on 150 semiconductors to which it gave 1 to 4 eV, HSE06 missed the measured gap by 0.3 eV on average, and was up to about 1 eV too narrow in ionic ones."], "caution": "Some of these results are doubtful; see the notes after them.", "structure": {"cell": {"a": 5.818, "c": 28.622}, "sites": [["Rb", "6c", 0, 0, 0.2073], ["K", "6c", 0, 0, 0.388], ["Cd", "3a", 0, 0, 0], ["As", "6c", 0, 0, 0.0865]], "relaxed_in": "r²SCAN+rVV10", "starting_structure": "a calculated one from the Open Quantum Materials Database"}, "values": {"refractive_index_at_long_wavelengths": 2.32, "electronic_permittivity": 5.38, "refractive_index_at_589_nm": 2.89, "refractive_index_at_589_nm_by_polarisation": {"across c": 2.49, "along c": 3.58}, "birefringence_at_long_wavelengths": 0.575, "birefringence_at_589_nm": 1.086, "abbe_number": null, "onset_of_direct_absorption_at_1_per_μm_eV": 1.91, "onset_above_band_gap_eV": 0.72, "onset_of_direct_absorption_at_10_per_μm_eV": 2.48, "direct_absorption_at_589_nm_per_μm": 3.4, "efficiency_of_an_ideal_solar_cell_0.5_μm_thick_by_direct_absorption_percent": 15.7}, "ground_state": {"method": "r²SCAN+rVV10", "program": "dft", "energy_above_hull_meV_per_atom": 1, "magnetic_order": "none"}, "notes_on_the_results": {"notes": ["Every transition is moved up by 0.34 eV, which makes the least direct gap 1.30 eV, as in HSE06. The band gap in HSE06 is 1.19 eV, and without phonons nothing is absorbed between the two.", "The transition across r²SCAN+rVV10's least direct gap, at Γ, is forbidden or nearly so: its Kane energy 2|p|²/m is under 0.01 eV. The first transition at that point whose mean Kane energy is 1 eV or more lies 0.60 eV higher.", "Direct absorption that is under 1 per μm, but can still matter in a thick piece, begins at the least direct gap of 1.30 eV.", "Some polarisation reaches 1 per μm at 1.89 eV, and at 2.24 eV all of them do, a spread of 0.35 eV. By axis, it is first reached at 1.89 eV across c and 2.24 eV along c.", "Up to 8 eV, the mean ε₂, smoothed by 0.1 eV, has peaks of 9.1 at 2.8 eV and 5.5 at 4.4 eV.", "Light of 589 nm lies above the direct gap, so the index there is the real part of a complex one, which we haven't tested and which can change fast with the wavelength. The mean index rises by 0.9550 from 656 to 486 nm, for an Abbe number of 2.0, which doesn't count, since the crystal absorbs at or near those wavelengths.", "Sunlight (AM1.5G) offers 40.6 mA/cm² above the band gap of 1.19 eV, of which a film 500 nm thick on a mirror, with no reflection at its front, absorbs 19.5 by direct transitions. With only the radiative loss of a perfect absorber with that gap, a film's efficiency would be 15.7%.", "The remaining notes are on the crystal's structure and ground state.", "At its size, the gap in r²SCAN+rVV10 is typically 20 to 40% too narrow, by our tests, and can be under half the real one."]}, "run_times": {"this_property": ["HSE06 single point with band energies (7 atoms, 64 k-points, bands at 2 k-points): 21 s on 16 vCPUs (Intel Xeon).", "r²SCAN+rVV10 single point with independent-particle optics (7 atoms, 108 k-points, 91 bands, k·p interpolation between the k-points): 27 s on 4 vCPUs (AMD EPYC).", "r²SCAN+rVV10 single point with independent-particle optics (7 atoms, 108 k-points, 1 k-point for the optics, 13 empty bands): 16 s on 4 vCPUs (AMD EPYC).", "Together these used 8.5 vCPU-minutes."]}}